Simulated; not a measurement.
{"formula": "Ba2VO3(PO4)", "space_group": "Cm", "property": "elastic stiffness", "method": {"name": "r²SCAN, from the stresses under small strains with the atoms relaxed, at 0 K", "program": "dft", "known_error": "In our tests of r²SCAN on semiconductors and insulators without moments, the bulk modulus was typically 6% from the measured one (167 crystals), and the shear modulus 4%, mostly too high (57)."}, "notes": ["The remaining notes are on the crystal's structure and ground state.", "In our tests on thirteen oxides of pentavalent V, the gap in r²SCAN was from 13% narrower than the measured one to 30% wider, and more often wider."], "caution": "Some of these results are doubtful; see the notes after them.", "values": {"bulk_modulus_GPa": null, "shear_modulus_GPa": null, "young_modulus_GPa": null, "poisson_ratio": null, "elastically_stable": null, "elastic_constants_GPa": null, "density_g_per_cm3": 4.05}, "structure": {"cell": {"a": 7.762, "b": 10.134, "c": 4.956, "beta": 99.31}, "sites": [["Ba", "4b", 0, 0.2009, 0], ["V", "2a", 0.306, 0, 0.5603], ["P", "2a", 0.7226, 0, 0.4216], ["O", "2a", 0.1748, 0, 0.257], ["O", "2a", 0.5332, 0, 0.5114], ["O", "2a", 0.8559, 0, 0.6836], ["O", "4b", 0.2658, 0.1368, 0.7326], ["O", "4b", 0.2342, 0.3746, 0.2533]], "relaxed_in": "r²SCAN", "starting_structure": "a calculated one from the Open Quantum Materials Database"}, "ground_state": {"method": "r²SCAN", "program": "dft", "energy_above_hull_meV_per_atom": 74, "magnetic_order": "none"}, "notes_on_the_results": {"notes": ["A strain of about 1% moves atoms by up to 0.31 Å, too far for the stresses to be taken as linear in it, so there are no reliable elastic constants. The crystal is very soft along that motion, or unstable. Atoms of the site Ba move furthest, one of them roughly along c, under the strain ε₅ = −1.5%, ε₆ = +1.5% (x along a and y in the plane of a and b).", "A linear fit to the stresses all the same gives, in GPa, C₁₁ = 118, C₁₂ = 29.1, C₁₃ = 36.9, C₂₂ = 62.7, C₂₃ = 28.8, C₃₃ = 61.8, C₄₄ = 9.6, C₅₅ = 28.3, C₆₆ = −54.4, C₁₅ = −13.3, C₂₅ = 13.6, C₃₅ = −7.2, C₄₆ = 61.7 (atoms relaxed under strains of about 1%, x along a and y in the plane of a and b). By those the crystal would be mechanically unstable, but such a fit can't show that it is. These numbers may be far off, and don't count as results.", "The remaining notes are on the crystal's structure and ground state.", "The crystal's relaxation moved far from the starting structure."]}, "run_times": {"this_property": ["r²SCAN relaxation in a fixed cell for the elastic constants, 8 runs (11 atoms, 96 k-points): from 14 s (6 steps) to 29 s (8 steps) on 16 vCPUs (AMD EPYC), summing to 2.8 min."]}}